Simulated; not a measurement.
{"formula": "Ba4ZnBi8", "space_group": "Pmm2", "property": "orbital make-up of the electronic states", "method": {"name": "r²SCAN+rVV10, with Löwdin's projections of the states", "program": "our DFT code", "known_error": "In our tests on 61 crystals, our DFT code and VASP agreed within 0.05 eV on a centre and 1 point on a share nine times in ten, but another choice of orbitals often changes a share by 10 to 60% of itself, and typically moves a centre by 0.1 eV, or by 0.3 for an early metal's d and 0.7 for a metal's p."}, "notes": ["Our DFT code projects the states on free atoms' orbitals, made orthogonal by Löwdin's method, and our own script averages over energy, so counts and shares are approximate.", "A shell's centre is the mean energy of the middle 80% of its filled states, over all its element's atoms, and its marks are the means around their 10% and 90% points. Its count includes its share of the bonds, so a formally empty shell has one too.", "In our tests against measurement (in arXiv:1505.05245 and arXiv:2007.11150), r²SCAN put the d states of Zn and Cd 1.6 to 3.2 eV too high.", "Energies are from the Fermi level, and states are counted down to −17 eV. A shell may have gaps between its marks, so its centre is a mean and needn't be a level. Weight in a distant band can pull a mark far out, and the centre too.", "Densities of states are of both spins, and are converged to about 5%, except beside narrow peaks and in dips. Those at the Fermi level are averaged over about 0.1 eV, so beside a steep edge they take in its tail.", "The rest of the states lies in shells that aren't named, such as most elements' outer s, or in no orbital, as between the atoms. Most metals' empty p shells aren't projected on, so their neighbours' counts and shares take in part of that weight.", "The empty d shell of Ba is projected on for the shares, and not for the counts.", "The d shell of Ba is wide enough to take in part of the neighbours' states, so its weight at the Fermi level can be too high.", "These states are calculated without spin–orbit coupling, which would split Ba 5p and Bi 6p."], "values": {"filled_shells": {"Ba 5p": {"electrons_per_atom": 6.0, "centre_eV": -13.99, "lower_mark_eV": -14.3, "upper_mark_eV": -13.2}, "Zn 3d": {"electrons_per_atom": 10.0, "centre_eV": -7.82, "lower_mark_eV": -7.9, "upper_mark_eV": -7.7}, "Bi 6s": {"electrons_per_atom": 1.9, "centre_eV": -10.76, "lower_mark_eV": -12.2, "upper_mark_eV": -7.9}, "Bi 6p": {"electrons_per_atom": 3.8, "centre_eV": -2.26, "lower_mark_eV": -5.2, "upper_mark_eV": -0.7}}, "states_at_the_fermi_level_per_eV_per_atom": 0.32, "mean_states_per_eV_per_atom_in_ranges_from_the_fermi_level": {"−1.5 to 0 eV": 0.52, "−0.3 to 0 eV": 0.33, "0 to 0.3 eV": 0.45, "0 to 1.5 eV": 0.48}, "shares_at_the_fermi_level_percent": {"Bi 6p": 71, "Ba 5d": 17, "Bi 6s": 5, "the rest": 7}, "states_at_the_fermi_level_per_eV_per_atom_of_its_element": {"Ba 5d": 0.17, "Zn 3d": 0.007, "Bi 6s": 0.027, "Bi 6p": 0.37}}, "structure": {"cell": {"a": 4.737, "b": 5.199, "c": 18.432}, "sites": [["Ba", "1a", 0, 0, 0], ["Ba", "1b", 0, 0.5, 0.489], ["Ba", "1c", 0.5, 0, 0.2026], ["Ba", "1d", 0.5, 0.5, 0.6961], ["Zn", "1a", 0, 0, 0.773], ["Bi", "1a", 0, 0, 0.3552], ["Bi", "1a", 0, 0, 0.6263], ["Bi", "1b", 0, 0.5, 0.1619], ["Bi", "1b", 0, 0.5, 0.8504], ["Bi", "1c", 0.5, 0, 0.5086], ["Bi", "1c", 0.5, 0, 0.8507], ["Bi", "1d", 0.5, 0.5, 0.0494], ["Bi", "1d", 0.5, 0.5, 0.3397]], "relaxed_in": "r²SCAN+rVV10", "starting_structure": "a calculated one from the Alexandria database"}, "ground_state": {"method": "r²SCAN+rVV10", "program": "our DFT code", "energy_above_hull_meV_per_atom": 46, "magnetic_order": "none"}, "notes_on_the_results": {"notes": ["Within 1.5 eV of the Fermi level the density of states, per eV and atom and averaged over about 0.1 eV, is highest (0.80) at −1.00 eV. Within 1.5 eV of the Fermi level it is lowest (0.32) at the Fermi level.", "The remaining notes are on the crystal's structure and ground state.", "Spin–orbit coupling takes the ground state's density of states at the Fermi level from 0.32 to 0.40 per eV per atom."]}, "run_times": {"this_property": ["Our DFT code, r²SCAN+rVV10 single point with density of states, 2 runs (13 atoms, 168 k-points, 728-point k-mesh for the density of states): 2.2 to 2.7 min each on 16 vCPUs (AMD EPYC).", "Of these, the runs added for the analysis of the shells (methods run: r²SCAN+rVV10) used 43 vCPU-minutes.", "Of these, the runs added for the analysis of the Fermi level (methods run: r²SCAN+rVV10) used 35 vCPU-minutes.", "A calculation may also rest on runs that weren't added for it."]}}